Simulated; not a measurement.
{"formula": "Gd3Ni2", "space_group": "C2/m", "property": "Mössbauer parameters", "of": {"nucleus": "155Gd"}, "method": {"name": "r²SCAN", "program": "dft", "known_error": "In our tests its isomer shifts missed 17 measured ones by 0.02 mm/s on average, of a range of 0.7."}, "notes": ["The parameters are for atoms at rest. Velocities are for the γ ray of 86.5 keV. The coupling is eQVzz, for the ground level's tabulated quadrupole moment Q of +1270 mb (Stone, IAEA, INDC(NDS)-0833, 2021). A site's number counts its element's sites in the structure's order.", "The isomer shift is against a source in SmPd₃, from the density at the nucleus by a straight line that is fitted to the measured shifts of 17 sites. Thirteen of those sites are in closely related silicides, and none is in an oxide. In our tests on three metals, Vzz was 0.4 to 1.6 times the measured one.", "Spin–orbit coupling is left out, which can move the gradients at and beside Gd. In our tests it moved some heavy elements' by next to nothing, and Bi's in Bi₂Se₃ by over half.", "The gradients are those of the magnetic state, whose order, uneven filling of the orbitals or slight distortion can give a site a gradient or an asymmetry that the structure's symmetry forbids.", "The remaining notes are on the crystal's structure and ground state.", "r²SCAN can choose the wrong magnetic order in a metal."], "caution": "The crystal's structure or ground state is in some doubt; see the notes after the results.", "structure": {"cell": {"a": 13.396, "b": 3.721, "c": 9.722, "beta": 107.96}, "sites": [["Gd", "4i", 0.1005, 0, 0.1772], ["Gd", "4i", 0.357, 0, 0.1305], ["Gd", "4i", 0.3682, 0, 0.4992], ["Ni", "4i", 0.0371, 0, 0.6394], ["Ni", "4i", 0.2399, 0, 0.727]], "relaxed_in": "r²SCAN", "starting_structure": "a measured one from the Crystallography Open Database"}, "values": {"sites": {"Gd1": {"isomer_shift_mm_per_s": 0.02, "quadrupole_coupling_mm_per_s": -1.39, "Vzz_1e21_V_per_m2": -3.15, "asymmetry": 0.44, "Vzz_axis": "at 52° to its shortest bond (to Ni)"}, "Gd2": {"isomer_shift_mm_per_s": 0.09, "quadrupole_coupling_mm_per_s": 3.06, "Vzz_1e21_V_per_m2": 6.95, "asymmetry": 0.77, "Vzz_axis": "along a"}, "Gd3": {"isomer_shift_mm_per_s": 0.06, "quadrupole_coupling_mm_per_s": 1.67, "Vzz_1e21_V_per_m2": 3.78, "asymmetry": 0.41, "Vzz_axis": "at 42° to its shortest bond (to Ni)"}}, "mean_isomer_shift_mm_per_s": 0.06}, "ground_state": {"method": "r²SCAN", "program": "dft", "energy_above_hull_meV_per_atom": 0, "magnetic_order": "ferromagnetic"}, "notes_on_the_results": {"notes": ["No hyperfine field is given, since in our tests at Eu and Gd its contact part was 3 to 8 times the whole measured field.", "The remaining notes are on the crystal's structure and ground state.", "Learned potentials relaxed some other structures of this formula and put them higher, and DFT didn't calculate them, so one may still be lower."]}, "run_times": {"this_property": ["r²SCAN single point with electric field gradients, 2 runs (10 atoms, spin-polarised): 1.8 min (972 k-points) and 6.8 min (2,160 k-points) on 16 vCPUs (AMD EPYC)."]}}